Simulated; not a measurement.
{"formula": "Ba4Ga4SnSe12", "space_group": "P-42_1c", "property": "the gap in a hybrid made for molecules, with unscreened exchange at long range", "method": {"name": "a long-range corrected hybrid, starting from the crystal as relaxed in r²SCAN+rVV10", "program": "dft", "settings": {"hybrid": "LC-wPBE"}, "run_in": "LC-ωPBE", "as_run": ["The DFT code calculated the crystal as relaxed in r²SCAN+rVV10, with no atom moved, in LC-ωPBE, which has no exact exchange at short range and 100% at long range, on PBE."], "in_general": "CAM-B3LYP (Yanai et al., 2004) and LC-ωPBE (Vydrov and Scuseria, 2006) lack a crystal's screening. Spin–orbit coupling and zero-point motion are left out. Allowing for those, in our tests CAM-B3LYP's gaps were 1 to 3 eV too wide in semiconductors and main-group oxides, and LC-ωPBE's 4 to 5, reaching 5 and 7 with partly filled d shells. CAM-B3LYP was within about 1 eV in alkali halides and alkaline-earth fluorides. The DFT code gives the levels and the moments. Our own scripts find the band edges, taking levels between the k-mesh's points from a like hybrid of shorter range."}, "notes": ["The DFT code calculated the crystal as relaxed in r²SCAN+rVV10, with no atom moved, in LC-ωPBE, which has no exact exchange at short range and 100% at long range, on PBE."], "values": {"band_gap_by_LC-ωPBE_in_eV": 7.1}, "structure": {"cell": {"a": 13.663, "c": 6.487}, "sites": [["Ba", "8e", 0.0207, 0.3062, 0.4534], ["Ga", "8e", 0.1431, 0.7556, 0.9477], ["Sn", "2a", 0, 0, 0], ["Se", "8e", 0.0138, 0.6417, 0.9559], ["Se", "8e", 0.0919, 0.8947, 0.7422], ["Se", "8e", 0.1961, 0.794, 0.2924]], "relaxed_in": "r²SCAN+rVV10", "starting_structure": "a measured one from the Crystallography Open Database"}, "notes_on_the_results": {"notes": ["Band gap (LC-ωPBE): 7.10 eV, direct, at Γ. r²SCAN+rVV10's own gap is 1.93 eV, and direct."]}, "run_times": {"this_calculation": ["LC-ωPBE single point (42 atoms, 4 k-points): 5.5 min on 32 vCPUs (Intel Xeon).", "The DFT code, double-range-separated hybrid single point with band energies (42 atoms, 4 k-points, bands at 6 k-points): 9.7 min on 32 vCPUs (AMD EPYC).", "Together these used 8.1 vCPU-hours."]}}